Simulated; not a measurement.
{"formula": "Ge7Si9", "space_group": "P1", "property": "elastic stiffness", "method": {"name": "r²SCAN, from the stresses under strains of about 1% with the atoms relaxed, at 0 K", "program": "dft", "known_error": "In our tests of r²SCAN on semiconductors and insulators without moments, the bulk modulus was typically 6% from the measured one (167 crystals), and the shear modulus 4%, mostly too high (57)."}, "notes": ["The constants are the independent ones, in Voigt's notation, with x along a and y in the plane of a and b.", "The first three moduli are a polycrystal's, as Hill's means of Reuss's and Voigt's bounds, and they give the sound speeds and the Debye temperature. The hydrostatic bulk modulus is a single crystal's, in the limit of zero pressure. The minimum conductivity is Cahill's estimate of what vibrations alone would carry in the same solid fully disordered, at high temperature, and isn't the crystal's.", "An elastically stable crystal can still have unstable vibrations."], "values": {"bulk_modulus_GPa": 86.0, "shear_modulus_GPa": 63.8, "young_modulus_GPa": 153, "poisson_ratio": 0.2, "elastically_stable": true, "elastic_constants_GPa": {"C11": 179, "C12": 25.5, "C13": 53.7, "C22": 179, "C23": 53.6, "C33": 150, "C44": 76.6, "C55": 76.6, "C66": 48.5, "C14": 0.1, "C15": 0.0, "C16": 0.0, "C24": 0.0, "C25": 0.0, "C26": 0.0, "C34": 0.1, "C35": 0.0, "C36": 0.0, "C45": 0.0, "C46": 0.0, "C56": 0.0}, "density_g_per_cm3": 3.73, "hydrostatic_bulk_modulus_GPa": 86.0, "bulk_modulus_bounds_GPa": [86.0, 86.0], "shear_modulus_bounds_GPa": [62.2, 65.4], "universal_anisotropy_index": 0.26, "bulk_over_shear_modulus": 1.35, "young_moduli_along_x_y_z_GPa": [159, 160, 122], "linear_compressibilities_along_x_y_z_per_TPa": [3.87, 3.87, 3.88], "longitudinal_sound_speed_km_per_s": 6.77, "transverse_sound_speed_km_per_s": 4.14, "mean_sound_speed_km_per_s": 4.57, "debye_temperature_K": 491, "minimum_lattice_thermal_conductivity_W_per_m_K": 1.1}, "structure": {"cell": {"a": 7.828, "b": 7.829, "c": 11.069, "alpha": 89.99, "beta": 90, "gamma": 90}, "sites": [["Ge", "1a", 0, 0, 0], ["Ge", "1a", 0.0006, 0.0043, 0.5034], ["Ge", "1a", 0.0023, 0.7458, 0.6272], ["Ge", "1a", 0.2457, 0.7484, 0.2486], ["Ge", "1a", 0.2487, 0.4961, 0.377], ["Ge", "1a", 0.2521, 0.0038, 0.3738], ["Ge", "1a", 0.4963, 0.2509, 0.6256], ["Ge", "1a", 0.4981, 0.0045, 0.9979], ["Ge", "1a", 0.4991, 0.7458, 0.122], ["Ge", "1a", 0.7452, 0.7487, 0.7531], ["Ge", "1a", 0.7463, 0.0005, 0.3769], ["Ge", "1a", 0.7481, 0.2548, 0.2487], ["Ge", "1a", 0.7524, 0.2514, 0.7525], ["Ge", "1a", 0.7525, 0.7451, 0.2507], ["Si", "1a", 0.0004, 0.4999, 0.9997], ["Si", "1a", 0.002, 0.2535, 0.1246], ["Si", "1a", 0.0018, 0.2542, 0.6276], ["Si", "1a", 0.2462, 0.2519, 0.7518], ["Si", "1a", 0.2485, 0.0005, 0.8713], ["Si", "1a", 0.2491, 0.4995, 0.8754], ["Si", "1a", 0.2499, 0.2517, 0.2468], ["Si", "1a", 0.2525, 0.7482, 0.7522], ["Si", "1a", 0.4959, 0.2542, 0.124], ["Si", "1a", 0.4958, 0.749, 0.6252], ["Si", "1a", 0.4977, 0.4958, 0.9977], ["Si", "1a", 0.4976, 0.9974, 0.5027], ["Si", "1a", 0.5007, 0.5025, 0.5011], ["Si", "1a", 0.749, 0.4989, 0.8796], ["Si", "1a", 0.7496, 0.001, 0.8756], ["Si", "1a", 0.7494, 0.4993, 0.3797], ["Si", "1a", 0.9974, 0.496, 0.5017], ["Si", "1a", 0.9991, 0.7463, 0.1227]], "relaxed_in": "r²SCAN", "starting_structure": "a calculated one from the Open Quantum Materials Database"}, "ground_state": {"method": "r²SCAN", "program": "dft", "energy_above_hull_meV_per_atom": 9, "magnetic_order": "none"}, "notes_on_the_results": {"notes": ["The remaining notes are on the crystal's structure and ground state.", "At its size, the gap in r²SCAN is typically 20 to 40% too narrow, by our tests, and can be under half the real one."]}, "run_times": {"this_property": ["r²SCAN relaxation in a fixed cell for the elastic constants, 12 runs (32 atoms, 90 k-points): from 95 s (3 steps) to 2.6 min (4 steps) on 16 vCPUs, summing to 26 min."]}}